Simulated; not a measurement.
{"formula": "MgCu6Zn6", "space_group": "Immm", "property": "Bader charges", "method": {"name": "r²SCAN, with Bader's analysis of the density", "program": "our DFT code", "known_error": "In our tests on over 100 crystals, our DFT code's and VASP's mean charges of an element differed by 0.01 e in the median, and by about 0.3 e at most, in perchlorates, where our DFT code's match a calculation with all the electrons."}, "notes": ["Sites are numbered by element in the order of the structure's list, and are given only where an element's atoms differ by 0.05 e or more.", "A Bader charge is not an oxidation state: in a salt it's usually smaller, and in an alloy it also counts how the atoms share the space.", "Our own script averages the atoms' charges, and gives any maximum of the density on a bond between two like atoms of a non-metal or metalloid to those atoms.", "Electrons between the atoms, as in an electride, count as an atom's unless the density has a maximum there."], "values": {"mean_charges_e": {"Mg": 1.61, "Cu": -0.29, "Zn": 0.02}, "charges_of_unlike_sites_e": {"Zn1": 0.06, "Zn2": 0.06, "Zn3": -0.07}, "mean_basin_volumes_Å3": {"Mg": 6.4, "Cu": 13.5, "Zn": 14.7}}, "structure": {"cell": {"a": 4.919, "b": 8.368, "c": 8.523}, "sites": [["Mg", "2a", 0, 0, 0], ["Cu", "4h", 0, 0.2717, 0.5], ["Cu", "8k", 0.25, 0.25, 0.25], ["Zn", "4g", 0, 0.3414, 0], ["Zn", "4i", 0, 0, 0.3473], ["Zn", "4j", 0.5, 0, 0.1943]], "relaxed_in": "r²SCAN", "starting_structure": "a calculated one from the Alexandria database"}, "ground_state": {"method": "r²SCAN", "program": "our DFT code", "energy_above_hull_meV_per_atom": 28, "magnetic_order": "none"}, "run_times": {"this_property": ["Our DFT code, r²SCAN single point with Bader charges (13 atoms, 500 k-points): 20 s on 16 vCPUs (AMD EPYC)."]}}